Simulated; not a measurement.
{"step": "SiH3SiHSiH3* → SiH3SiH* + SiH3*", "face": "tetragonal MoSi₂(112)", "about": "Part of a network of reactions for the thermal atomic layer deposition of MoSi2 on itself. The slab was cut from the crystal at rev-vdW-DF2's lattice (a = 3.215, c = 7.867 Å), and is 8.3 Å thick, with its lowest 57% of atoms held and Si outermost. In rev-vdW-DF2 it had the lowest surface energy of 19 endings of 9 low-index faces that aren't polar, each in its smallest cell, at chemical potentials midway between those of the film's equilibria with its two neighbouring solids. In rev-vdW-DF2's tests of this slab with Cl, CO and an adatom, a finer k-mesh than the energies' moved an energy of adsorption by up to 0.02 eV (1.8%), a wider cell (where the site was the same) by 0.03 eV (2.3%), and more held layers by 0.09 eV (7.4%), where the percentages are of those energies' mean size. Its outer atoms shift off their symmetric places, in patterns that lie within 0.02 eV a cell of one another. The film is taken to be this form of the crystal, though it may grow in another, or be amorphous.", "method": "Plane-wave PAW DFT in our DFT code. rev-vdW-DF2 made the structures and vibrations, from starts that learned potentials proposed, and r²SCAN+rVV10, optB88-vdW and RPBE are single points on those structures. optB88-vdW is close kin to rev-vdW-DF2, so their agreement shows little, and RPBE has no dispersion, so it binds large fragments too weakly. A star marks what is adsorbed. Each fragment is alone in its cell on a clean face, where a film that grows is crowded and rough. Energies are electronic, with no zero-point energy unless they say so. The slab is Mo24Si60, with its lowest 48 atoms held, in a cell of 1.24 nm² by 25 Å, with a dipole correction. Its k-mesh is 2×2 shifted for structures and 3×3 for energies, which are extrapolated from a Gaussian smearing of 0.2 eV. Each energy had a search for lower electronic states. rev-vdW-DF2's also tested for a magnet, and the other methods have spin only where it found one. Wavenumbers are with the slab held still, so by the reduced mass the stretch of a bond to one of its atoms is too low, by up to about half where that atom is much the lighter. Reactants and products are each at their lowest found, and apart, from runs that aren't among those timed here. Atoms count as bonded within 1.22 times the sum of their covalent radii plus 0.1 Å, and hollows of different stacking aren't told apart.", "search": "The learned potential PET-MAD began 18 scans and 40 guesses with the bonds half made, and refined the lowest, which it also tried at 24 other places. Another learned potential climbed from 32 copies of the lowest tops. DFT tried 2 of the lowest paths, and a lower one may exist. Moves between sites and conformers are taken to be faster than the step. One calculator jumped between all these structures, which is the likely cause of any warning on its trajectory's energy.", "known_errors": ["Against 15 barriers of small molecules on Ru, Rh, Ir and NiAl, derived from measurements (three are those of functionals that match molecular beams, one of them RPBE), the mean absolute error was 0.41 eV (46% of the mean size) in rev-vdW-DF2, 0.50 (55%) in r²SCAN+rVV10, 0.35 (39%) in optB88-vdW and 0.16 (18%) in RPBE. On average rev-vdW-DF2 put the 7 from the gas 0.56 eV (77%) too low, the 5 splittings on the surface 0.29 eV (31%) too low and the 3 recombinations 0.28 eV (22%) too high. In rev-vdW-DF2, 29 differences between them of over 0.2 eV (0.87 on average) were 58% off, and 86% had the right sign. So rev-vdW-DF2 missed our pass mark (0.2 eV and 25%, with differences under 50% off and 85% right in sign). RPBE met it. Trends between faces are barely tested. No measured case had a halogen, a precursor or a large ligand, or was on Mo or a silicide.", "A random 162 steps were searched again on PET-MAD alone, about three times as hard and from another seed. In rev-vdW-DF2 its top was over 0.1 eV lower (about 14% of a typical barrier) in 24, and that much higher in 11. Only 10 of the lower ones were converged saddles that lead to the products, and those were at most 0.5 eV lower.", "As a test of the program alone, VASP made r²SCAN+rVV10 single points on the same structures for 1099 steps of smaller fragments without spin. Its barriers differed from our DFT code's by a mean 0.004 eV (0.6% of their mean size), and by at most 0.03."], "outcome": "The top is a saddle that was converged on DFT's forces, with a negative curvature along its mode. DFT relaxations from its two sides gave the structures before and after it. Those could stop at 0.05 eV/Å, so either may be a shelf and no true minimum. The saddle's mode hardly changes the reacting Si–Si distance, so it's mainly another motion, such as a turn, a slide or an approach to the slab.", "top_above_the_reactants_eV": {"rev-vdW-DF2": 0.55, "r²SCAN+rVV10": 0.55, "optB88-vdW": 0.64, "RPBE": 0.69, "range": "0.14 eV, 23% of their mean size (0.09 eV without RPBE)"}, "reaction_energy_eV": {"rev-vdW-DF2": -0.49, "r²SCAN+rVV10": -0.6, "optB88-vdW": -0.41, "RPBE": -0.41, "range": "0.19 eV, 40% of their mean size (0.19 eV without RPBE)", "signs": "agree"}, "rates": {"about": "By transition-state theory, at kT/h over the highest in free energy of the top and the two sides, with no tunnelling, diffusion or count of equivalent paths. Where two fragments meet, a constant is per site, and is to be multiplied by both coverages. The adsorbate's atoms vibrate harmonically on a rigid slab, with imaginary modes and those under 50 cm⁻¹ raised to that, which understates the entropy of what is loosely bound.", "°C": [200, 300, 400], "forward": {"rev-vdW-DF2_zero_point_change_to_the_top_eV": -0.01, "rev-vdW-DF2_prefactor_over_the_top_at_300_°C_per_s": "1.5e+12", "log10_rate_constant_per_s": {"rev-vdW-DF2": [6.4, 7.4, 8.1], "r²SCAN+rVV10": [6.5, 7.5, 8.2], "optB88-vdW": [5.5, 6.6, 7.5], "RPBE": [4.9, 6.2, 7.1], "range": [1.6, 1.3, 1.1], "range_without_RPBE": [1.0, 0.9, 0.7]}}, "backward": {"rev-vdW-DF2_zero_point_change_to_the_top_eV": -0.01, "rev-vdW-DF2_prefactor_over_the_top_at_300_°C_per_s": "1.8e+12", "log10_rate_constant_per_s": {"rev-vdW-DF2": [1.3, 3.2, 4.6], "r²SCAN+rVV10": [0.2, 2.3, 3.8], "optB88-vdW": [1.2, 3.1, 4.5], "RPBE": [0.6, 2.7, 4.1], "range": [1.1, 0.9, 0.8], "range_without_RPBE": [1.1, 0.9, 0.8]}}}, "in_rev-vdW-DF2": {"apart": {"SiH3SiHSiH3*": "Si to 1 Si", "SiH3*": "Si to 1 Si", "SiH3SiH*": "Si to 1 Mo and 1 Si"}, "along_the_path": {"before": {"eV_against_the_top_on_the_structures_mesh": -0.53, "parting_Si5–Si7_Å": 2.35, "bonded": "Si to 1 Si"}, "top": {"eV_against_the_top_on_the_structures_mesh": 0.0, "parting_Si5–Si7_Å": 2.4, "bonded": "Si to 1 Mo and 1 Si"}, "after": {"eV_against_the_top_on_the_structures_mesh": -0.63, "parting_Si5–Si7_Å": 3.63, "bonded": "Si to 1 Mo and 2 Si; Si to 1 Si"}}, "at_the_top": {"bonds_to_the_slab_Å": {"Si5–Si(s)": [2.4], "Si5–Mo(s)": [3.02]}, "own_bonds_Å": {"Si1–H2": 1.5, "Si1–H3": 1.5, "Si1–H4": 1.5, "Si1–Si5": 2.34, "Si5–H6": 1.5, "Si5–Si7": 2.4, "Si7–H8": 1.5, "Si7–H9": 1.5, "Si7–H10": 1.49}, "bader_charge_e": 0.0, "bader_charges_e": {"Si1": 1.98, "Si5": 0.55, "Si7": 1.94}, "work_function_eV": {"clean": 4.58, "with_it": 4.34}, "d_band_centre_of_the_bonded_atoms_when_clean_eV": -0.28, "largest_move_of_a_slab_atom_Å": 0.18, "wavenumbers_cm-1": "65i 36 40 71 96 102 136 170 228 348 417 424 451 484 506 641 642 814 835 877 895 899 909 2052 2089 2116 2136 2141 2150 2159", "structure_Å": "Si1 0.00 0.00 2.93; H2 0.78 1.20 2.47; H3 0.81 -1.23 2.66; H4 -0.25 0.12 4.40; Si5 -2.01 -0.17 1.75; H6 -2.95 0.99 1.95; Si7 -3.05 -1.86 3.10; H8 -2.34 -3.16 2.93; H9 -2.95 -1.45 4.54; H10 -4.49 -2.00 2.72; Mo(s) -1.12 0.22 -1.11; Si(s) -2.48 -1.64 -0.09"}}, "run_times": ["a search for a fragment's poses with the learned potential PET-MAD (94 atoms): 587 s on 16 vCPUs (AMD EPYC).", "a search for a step's saddles with the learned potential PET-MAD (94 atoms): 1,129 s on 16 vCPUs (AMD EPYC).", "rev-vdW-DF2 search for a saddle and its ends in our DFT code, with the learned potential PET-MAD choosing the steps, 2 runs (94 atoms): 406 to 1,048 s each on 16 vCPUs (AMD EPYC).", "rev-vdW-DF2 relaxation of a slab in our DFT code (84 atoms): 23 s on 16 vCPUs (AMD EPYC).", "rev-vdW-DF2 single point on a slab in our DFT code, with a search for lower electronic states, 3 runs (84 to 94 atoms): 16 to 301 s each on 16 vCPUs (AMD EPYC).", "r²SCAN+rVV10 single point on a slab in our DFT code, with a search for lower electronic states, 2 runs (84 to 94 atoms): 92 to 136 s each on 16 vCPUs (AMD EPYC).", "optB88-vdW single point on a slab in our DFT code, with a search for lower electronic states, 2 runs (84 to 94 atoms): 29 to 52 s each on 16 vCPUs (AMD EPYC).", "RPBE single point on a slab in our DFT code, with a search for lower electronic states, 2 runs (84 to 94 atoms): 36 to 41 s each on 16 vCPUs (AMD EPYC).", "searches for saddles and their ends with a learned potential, and not DFT (94 atoms): 18 s on one shared H100.", "rev-vdW-DF2 force constants of an adsorbate by finite differences in our DFT code, 2 runs (94 atoms): 394 to 481 s each on 16 vCPUs (AMD EPYC)."]}